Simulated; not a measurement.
{"formula": "C2HAgN4O2", "space_group": "P2_1/c", "property": "one free layer's structure and bands, and the energy to peel it off the crystal", "method": {"name": "r²SCAN+rVV10, with HSE06 for the gap that is marked so", "program": "dft", "known_error": "In our tests its exfoliation energies lay within the wide scatter of measurements for three crystals and 35% under the one measurement for a fourth, the gaps of 11 monolayers were on average a fifth narrower than tunnelling spectra give on a substrate (which itself narrows them), and the ionisation energies of three dichalcogenides were within 0.15 eV of the usual values on a substrate, so that with the narrow gaps their affinities came out 0.4 to 0.6 eV too large, while wide-gap BN's ionisation energy was 1.5 eV too small. Those tests were all without HSE06."}, "notes": ["Energies are for each Å² that the layer has in the crystal.", "The layer's values leave out spin–orbit coupling.", "The shortest contact between the crystal's layers is O–H.", "The layer was relaxed with about 14 Å of vacuum between its images, keeping its symmetry, and wasn't tested for distortions or unstable vibrations. Its cell is converged to about 0.3% by its stress, with any steps made between relaxations in fixed cells.", "The space group and the ground state are the bulk crystal's, as are the sizes of the errors in the later notes, though their warnings about the method hold for the layer too.", "The remaining notes are on the crystal's structure and ground state.", "r²SCAN+rVV10 puts Cu's and Ag's filled d levels too high, so such a compound's gap is typically 0.6 to 1.1 eV too narrow, and can close."], "caution": "Some of these results are doubtful; see the notes after them.", "structure": {"free_layer": {"layer_group_in_its_standard_setting": "p2_1/b11", "cell": {"a": 11.09, "b": 11.315, "gamma": 90.0}, "columns": ["element", "x", "y", "height_Å"], "atoms": [["Ag", 0.1395, 0.4075, -0.34], ["Ag", 0.6395, 0.0925, -0.34], ["Ag", 0.3605, 0.9075, 0.34], ["Ag", 0.8605, 0.5925, 0.34], ["C", 0.2344, 0.6719, -0.624], ["C", 0.7344, 0.8281, -0.624], ["C", 0.3983, 0.2702, -0.324], ["C", 0.8983, 0.2298, -0.324], ["C", 0.1017, 0.7702, 0.324], ["C", 0.6017, 0.7298, 0.324], ["C", 0.2656, 0.1719, 0.624], ["C", 0.7656, 0.3281, 0.624], ["O", 0.0646, 0.1559, -1.368], ["O", 0.5646, 0.3441, -1.368], ["O", 0.4082, 0.4583, -1.131], ["O", 0.9082, 0.0417, -1.131], ["O", 0.0918, 0.9583, 1.131], ["O", 0.5918, 0.5417, 1.131], ["O", 0.4354, 0.6559, 1.368], ["O", 0.9355, 0.8441, 1.368], ["N", 0.4616, 0.3641, -0.988], ["N", 0.9616, 0.1359, -0.988], ["N", 0.1379, 0.6017, -0.521], ["N", 0.6379, 0.8983, -0.521], ["N", 0.2157, 0.7791, -0.104], ["N", 0.7157, 0.7209, -0.104], ["N", 0.4488, 0.1658, -0.098], ["N", 0.9488, 0.3342, -0.098], ["N", 0.0512, 0.6658, 0.098], ["N", 0.5512, 0.8342, 0.098], ["N", 0.2843, 0.2791, 0.104], ["N", 0.7843, 0.2209, 0.104], ["N", 0.3621, 0.1017, 0.521], ["N", 0.8621, 0.3983, 0.521], ["N", 0.0384, 0.8641, 0.988], ["N", 0.5384, 0.6359, 0.988], ["H", 0.318, 0.6433, -1.067], ["H", 0.818, 0.8567, -1.067], ["H", 0.182, 0.1433, 1.067], ["H", 0.682, 0.3567, 1.067]], "relaxed_in": "r²SCAN+rVV10"}, "bulk_crystal": {"cell": {"a": 3.337, "b": 11.471, "c": 11.364, "beta": 91.51}, "sites": [["Ag", "4e", 0.1324, 0.1237, 0.1291], ["C", "4e", 0.0577, 0.1176, 0.7465], ["C", "4e", 0.2939, 0.233, 0.8702], ["O", "4e", 0.4051, 0.6734, 0.9748], ["O", "4e", 0.49, 0.5793, 0.1398], ["N", "4e", 0.0957, 0.0591, 0.8484], ["N", "4e", 0.1765, 0.2285, 0.7564], ["N", "4e", 0.2492, 0.134, 0.9292], ["N", "4e", 0.4743, 0.1663, 0.4222], ["H", "4e", 0.0566, 0.5786, 0.8338]], "relaxed_in": "r²SCAN+rVV10", "starting_structure": "a measured one from the Crystallography Open Database"}}, "values": {"exfoliation_energy_meV_per_Å2": 21.5, "exfoliation_energy_meV_per_atom": 70, "layer_band_gap_eV": 1.86, "layer_gap_is_direct": true, "layer_valence_top_at": "Γ", "layer_conduction_bottom_at": "Γ", "layer_band_gap_hse06_eV": 3.15, "layer_ionisation_energy_eV": 5.94, "layer_electron_affinity_eV": 4.08, "layer_magnetic_order": "none", "layer_thickness_between_outermost_nuclei_Å": 2.74, "layer_strain_when_freed_percent": {"least": -2.4, "greatest": -1.4}, "layer_spacing_in_the_crystal_Å": 3.34, "shortest_contact_between_layers_Å": 2.24}, "ground_state": {"method": "r²SCAN+rVV10", "program": "dft", "energy_above_hull_meV_per_atom": 549, "magnetic_order": "none"}, "notes_on_the_results": {"notes": ["The layer changes its shape when it's freed, with atoms moving by up to 1.2 Å.", "Where the edges lie is less sure than the gap, since other valleys may come close.", "In HSE06, by the DFT code, at the same positions and without spin–orbit coupling, the layer's gap is 3.15 eV, direct or nearly so. The crystal's gap in HSE06 is 2.80 eV."]}, "run_times": {"this_property": ["r²SCAN+rVV10 single point, 9 runs (40 atoms): from 10 s (32 k-points) to 16 s (4 k-points, cell with vacuum) on 16 vCPUs (AMD EPYC), summing to 1.9 min.", "r²SCAN+rVV10 relaxation in a fixed cell, 9 runs (40 atoms): from 35 s (4 k-points, cell with vacuum, 12 steps) to 63 s (4 k-points, cell with vacuum, 19 steps) on 16 vCPUs (AMD EPYC), summing to 6.9 min.", "r²SCAN+rVV10 single point with band energies, 2 runs (40 atoms, 4 k-points, cell with vacuum): 26 s (bands at 12 k-points) and 46 s (bands at 21 k-points) on 16 vCPUs (AMD EPYC).", "HSE06 single point (40 atoms, 4 k-points, cell with vacuum): 55 s on 32 vCPUs (AMD EPYC).", "HSE06 single point with band energies (40 atoms, 24 k-points, bands at 4 k-points): 37 s on 16 vCPUs (AMD EPYC).", "Together these used 3.3 vCPU-hours."]}}